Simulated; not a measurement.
{"formula": "CrCl3", "space_group": "C2/m", "property": "relaxed structure and ground state", "method": {"name": "BEEF-vdW", "program": "VASP 6.6.1", "in_general": "The crystal is relaxed with density functional theory in VASP, a plane-wave PAW code, using BEEF-vdW, a nonlocal van der Waals functional that was trained on molecules, solids and surfaces, with spin. DFT starts from a learned potential's guess (PET-MAD or PET-OMat) where that lies near the starting structure, and from the starting structure too where the guess goes far. A few collinear magnetic orders are tried wherever a moment survives, and the relaxation keeps the starting symmetry unless such an order lowers it. All this is at 0 K, for perfectly ordered crystals, without zero-point energy, spin–orbit coupling or a Hubbard U. VASP gives the energies, forces and stresses, and our own optimiser moves the atoms and the cell, with the stress corrected for the finite cutoff.", "caveats": ["An early structure has it in P3₂12. This is the accepted one at room temperature, in C2/m."]}, "caution": "Some of these results are doubtful; see the notes after them.", "structure": {"cell": {"a": 6.109, "b": 10.576, "c": 6.408, "beta": 108.08}, "sites": [["Cr", "4g", 0, 0.1666, 0], ["Cl", "4i", 0.2127, 0, 0.2221], ["Cl", "8j", 0.2505, 0.3209, 0.2199]], "relaxed_in": "BEEF-vdW", "starting_structure": "a calculated one from the Materials Project", "before_relaxation": {"space_group": "C2/m", "cell": {"a": 6, "b": 10.383, "c": 6.29, "beta": 107.49}, "sites": [["Cr", "4g", 0, 0.1667, 0], ["Cl", "4i", 0.2135, 0, 0.2234], ["Cl", "8j", 0.2481, 0.3222, 0.2224]]}}, "values": {"volume_Å3_per_atom": 24.6, "density_g_per_cm3": 2.67, "formation_energy_eV_per_atom": -1.307, "band_gap_eV": 1.65, "least_direct_gap_eV": 1.75, "magnetic_order": "ferromagnetic", "net_spin_moment_μB_per_formula_unit": 3.0, "largest_atomic_spin_moment_μB": 2.75}, "notes_on_the_results": {"notes": ["Relaxed CrCl₃: space group C2/m, 8 atoms in the primitive cell, 24.60 Å³ per atom, 2.67 g/cm³", "Neighbours: Cr has 6 Cl at 2.38 Å [CrCl₆ octahedron, angles 84 to 94°]. Cl1 has 2 Cr at 2.38 Å (95° apart). Cl2 has 2 Cr at 2.38 Å (96° apart). The shortest Cr–Cr distance is 3.52 Å.", "The strongest bonds, judged by their lengths, form layers, and the shortest contact between those is Cl–Cl at 3.89 Å.", "Formation energy: −1.307 eV per atom, from antiferromagnetic bcc Cr (space group Im-3m) and Cl₂ molecules.", "Magnetism: undecided, since the lowest states are too close to rank with confidence. One has opposed spins and no net moment, and the results here are for another, which is ferromagnetic, with a net moment of 3.00 μB per formula unit (μ₀M = 0.355 T). The moments within atomic spheres, whose radii are about 0.4 of each atom's shortest bond and so grow with it, are Cr 2.75 μB.", "This is the lowest state found from 15 collinear starts. On the structure relaxed from parallel spins, rougher runs with fewer k-points give the states these energies in meV per Cr, by the share of Cr–Cr pairs that are opposed: none at 3.53 Å, all at 6.41 Å and all at 6.43 Å, −0.3; none at 3.53 Å, half at 6.41 Å and half at 6.43 Å, −0.2; parallel, 0; 1/3 at 3.53 Å, all at 6.41 Å and all at 6.43 Å, +5.3; all at 3.53 Å, all at 6.41 Å and none at 6.43 Å, +13.4. With each relaxed and with the full k-points, the best other state lies 0.1 meV per Cr higher. The gap depends on the order: in BEEF-vdW and on the same k-points, the other state, with opposed spins and no net moment, has a gap that is 0.15 eV wider. In the rougher runs, an opposed order at +5.3 meV per Cr has a gap in BEEF-vdW that is 0.24 eV wider than parallel spins'. The list leaves out further states, from +5.4 up.", "Band gap (BEEF-vdW): 1.65 eV, indirect, from the zone-boundary point k = (0, 1, 0) to a point near k = (0.18, 1, 0.33). Both edges belong to the majority spin. The least direct gap within one spin is 1.75 eV, at a point near k = (0.08, 1, 0.32). Here k is in the reciprocal axes of the conventional cell."]}, "run_times": {"this_calculation": ["VASP, BEEF-vdW single point, 9 runs (8 atoms, light settings): from 27 s (3×3×3 k-mesh) to 91 s (3×3×3 k-mesh, spin-polarised) on 16 vCPUs, summing to 7.5 min.", "VASP, BEEF-vdW single point, 12 runs (spin-polarised, light settings): from 43 s (16 atoms, 12 k-points) to 3.0 min (32 atoms, 9 k-points) on 32 vCPUs, summing to 19 min.", "The learned potential PET-OMat, finite-difference Hessian to precondition DFT's relaxation, 5 runs: from 10 s (8 atoms) to 13 s (16 atoms) on 4 vCPUs (AMD EPYC), summing to 57 s.", "VASP, BEEF-vdW relaxation, 4 runs (8 atoms, spin-polarised): from 3.3 min (3×3×3 k-mesh, 3 steps) to 11 min (108 k-points, 3 steps) on 16 vCPUs, summing to 28 min.", "VASP, BEEF-vdW relaxation (16 atoms, 54 k-points, spin-polarised, 3 steps): 10 min on 32 vCPUs (AMD EPYC).", "VASP, BEEF-vdW single point with band energies (8 atoms, 108 k-points, bands at 137 k-points, spin-polarised): 5.4 min on 16 vCPUs (AMD EPYC).", "Together these used 27 vCPU-hours."]}}